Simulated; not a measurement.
{"subject": "Diffusion of As as an interstitial, or on a site beside an interstitial Si atom, at charge 0, along the Σ9 (221)[1-10] symmetric tilt boundary of Si (diamond)", "series": ["Interstitials diffusing along the Σ9 (221)[1-10] symmetric tilt boundary of Si (diamond), in which the moving element or its charge changes", "Diffusion of As as an interstitial, or on a site beside an interstitial Si atom, at charge 0, along grain boundaries of Si (diamond), in which the boundary changes"], "method": "Plane-wave PAW r²SCAN, at a cutoff of 390 eV, with no spin–orbit coupling, zero-point energy, tunnelling or entropy. The periodic cell has 204 sites and one defect, 11.5 Å from its images. Its size is fixed, as are the atoms at its second boundary, 15.5 Å away. The perfect crystal's cell has 216 sites, and meshes that are about as dense. A learned potential proposed the defect's forms and the hops between them, some of several atoms at once, within about 4.5 Å of the boundary. An optimiser of ours then relaxed on r²SCAN's forces the forms that might be lowest, and the forms and saddles of the lowest routes, aiming at 0.03 eV/Å, on 4 k-points and with a Gaussian smearing of 0.01 eV. Hops in which atoms pass from site to site in a ring round the cell were left out. Each relaxed hop was traced from end to end, in steps that move no atom by more than about 0.7 Å, so a short one may have no points but its ends and its top. No frequencies were calculated. Each energy is a single point on 4 k-points, with a search for lower electronic states, extrapolated from a smearing of 0.01 eV. In the hybrids that search is the program's lighter one. The other methods are such single points on r²SCAN's deciding structures, on 4 k-points, scaled to their own volume of Si: HSE06 (300 eV, lengths × 0.999), DD-PBE0 (300 eV, lengths × 1.0024) and PBEsol (300 eV, lengths × 0.9978). Lengths, charges and moments are r²SCAN's. DD-PBE0 is a dielectric-dependent hybrid, whose share of exact exchange, 0.085, is one over r²SCAN's electronic permittivity of the host. Levels are means over the k-points, counted from the perfect crystal's valence edge. One with little share near the defect is the host's. A route is a chain of hops that carries As on without end, at least partly along the named direction, and its migration barrier is its highest point over that defect's lowest form. A guest and its vacancy or extra atom travel together, within about half the cell's width, so routes on which they part are left out. Each migration barrier counts from the lowest state in its own cell, so where the boundary binds the mover it can have a higher one than the crystal and still carry more.", "known_errors": "In random cases with a gap, a second search, twice as hard and on another potential, changed the easiest direction's value by 0.14 eV on average (10% of the mean value), and by over 0.1 eV in 2 of 12, and the other direction's by 0.05 eV on average (3% of the mean value), and by over 0.1 eV in 1 of 10. In tests, mostly of metals' grain boundaries, a new search in a cell of about twice the area changed the easiest direction's value by 0.15 eV on average (8% of the mean value), and by over 0.1 eV in 7 of 12, and the other direction's by 0.13 eV on average (6% of the mean value), and by over 0.1 eV in 3 of 11. One ordered boundary or interface at 0 K isn't a real one, which is more disordered and has many routes.", "lab_check": "Too few measurements could be compared to pass or fail our migration barriers in semiconductors. The mean error of r²SCAN was 1.39 eV for 5 activation energies of guests in polycrystalline Si, two of them of one guest (51% of their size, with 4 of ours too low). A dopant's measured one includes the cost of forming the defect that carries it, which a migration barrier doesn't. Counted instead from the dopant on its site, as we did only afterwards, As's two values are 30 and 33% too low.", "clean_boundary": {"method": "r²SCAN", "crystal": "diamond", "sigma": 9, "disorientation_deg": 38.94, "energy_J_m2": 0.226, "excess_volume_A": 0.08, "roomiest_hole_radius_A": 2.63, "roomiest_hole_radius_in_the_bulk_A": 2.36, "repeat_in_coincidence_cells": 1, "found_by": "A search of 747 trials on interatomic potentials, ranked by the learned PET-MAD, varied the grains' slide, the boundary's number of atoms and its repeat, at the crystal's composition. r²SCAN relaxed the lowest candidates, and this is the lowest of those that ended soundly, or the simplest that ties with it."}, "gap_of_the_perfect_crystal_eV": {"r²SCAN": 0.77, "HSE06": 1.13, "DD-PBE0": 0.99, "PBEsol": 0.47}, "in_the_perfect_crystal": [{"defect": "As as an interstitial, or on a site beside an interstitial Si atom", "searched": {"PET-MAD": {"starts": 104, "forms": 10, "paths": 164}, "r²SCAN": {"forms": 3, "paths": 5, "further_tops_looked_at": 27}}, "forms": [{"form": "A", "As": {"neighbours_A": {"Si": [2.27, 2.27]}, "next_atom_beyond_those_A": 2.71, "Voronoi_volume_A3": 19.9, "from_the_nearest_Si_site_A": 1.5, "moment_muB": 0.35}, "host_atoms_well_off_their_sites": 1, "levels": {"r²SCAN": {"highest_filled": {"eV": 0.02, "share_near_the_defect": 0.5}, "lowest_empty": {"eV": 0.56, "share_near_the_defect": 0.47}, "cell_moment_muB": 1.0}, "HSE06": {"highest_filled": {"eV": 0.11, "share_near_the_defect": 0.54}, "lowest_empty": {"eV": 0.93, "share_near_the_defect": 0.47}, "cell_moment_muB": 1.0}}, "over_the_lowest_form_eV": {"r²SCAN": 0.0}}], "main_hops": [{"hop": 1, "between_forms": ["A", "A"], "atoms_that_move_A": [["As", 1.95]], "As_at_the_top": {"neighbours_A": {"Si": [2.27, 2.27, 2.57, 2.57, 2.92, 2.92]}, "next_atom_beyond_those_A": 3.41, "Voronoi_volume_A3": 19.5, "moment_muB": 0.19}, "levels": {"r²SCAN": {"highest_filled": {"eV": 0.12, "share_near_the_defect": 0.54}, "lowest_empty": {"eV": 0.46, "share_near_the_defect": 0.53}, "cell_moment_muB": 1.0}}, "top_over_its_two_ends_eV": {"r²SCAN": [0.05, 0.05]}, "top_over_the_lowest_form_eV": {"r²SCAN": 0.05}}, {"hop": 2, "between_forms": ["A", "A"], "atoms_that_move_A": [["Si", 1.37], ["As", 0.98]], "As_at_the_top": {"neighbours_A": {"Si": [2.23, 2.33, 2.33]}, "next_atom_beyond_those_A": 2.94, "Voronoi_volume_A3": 19.4, "moment_muB": 0.03}, "levels": {"r²SCAN": {"highest_filled": {"eV": 0.37, "share_near_the_defect": 0.54}, "lowest_empty": {"eV": 0.91, "share_near_the_defect": 0.17}, "cell_moment_muB": 1.0}, "HSE06": {"highest_filled": {"eV": 0.51, "share_near_the_defect": 0.56}, "lowest_empty": {"eV": 1.27, "share_near_the_defect": 0.18}, "cell_moment_muB": 1.0}}, "top_over_its_two_ends_eV": {"r²SCAN": [0.16, 0.16]}, "top_over_the_lowest_form_eV": {"r²SCAN": 0.16}}], "lowest_route_in_any_direction": {"hops_in_a_repeat": 6, "repeat_A": 3.85, "highest_hop": 2, "migration_barrier_eV": {"r²SCAN": 0.16, "HSE06": 0.18, "DD-PBE0": 0.21, "PBEsol": 0.24}}}], "at_the_boundary": [{"defect": "As as an interstitial, or on a site beside an interstitial Si atom", "searched": {"PET-MAD": {"starts": 181, "forms": 76, "paths": 421}, "r²SCAN": {"forms": 7, "paths": 6, "further_tops_looked_at": 17}}, "forms": [{"form": "A", "As": {"height_A": 0.54, "neighbours_A": {"Si": [2.29, 2.31]}, "next_atom_beyond_those_A": 2.97, "Voronoi_volume_A3": 22.1, "from_the_nearest_Si_site_A": 1.9, "moment_muB": 0.47}, "levels": {"r²SCAN": {"highest_filled": {"eV": -0.2, "share_near_the_defect": 0.22}, "lowest_empty": {"eV": 0.49, "share_near_the_defect": 0.49}, "cell_moment_muB": 1.0}, "HSE06": {"highest_filled": {"eV": -0.18, "share_near_the_defect": 0.23}, "lowest_empty": {"eV": 0.87, "share_near_the_defect": 0.49}, "cell_moment_muB": 1.0}}, "over_the_lowest_form_eV": {"r²SCAN": 0.0}}, {"form": "B", "As": {"height_A": 0.81, "neighbours_A": {"Si": [2.27, 2.29]}, "next_atom_beyond_those_A": 2.91, "Voronoi_volume_A3": 21.7, "from_the_nearest_Si_site_A": 1.82, "moment_muB": 0.37}, "levels": {"r²SCAN": {"highest_filled": {"eV": 0.05, "share_near_the_defect": 0.49}, "lowest_empty": {"eV": 0.62, "share_near_the_defect": 0.48}, "cell_moment_muB": 1.0}}, "over_the_lowest_form_eV": {"r²SCAN": 0.18}}, {"form": "C", "As": {"height_A": 0.8, "neighbours_A": {"Si": [2.27, 2.31]}, "next_atom_beyond_those_A": 2.83, "Voronoi_volume_A3": 22.8, "from_the_nearest_Si_site_A": 1.8, "moment_muB": 0.48}, "levels": {"r²SCAN": {"highest_filled": {"eV": -0.11, "share_near_the_defect": 0.36}, "lowest_empty": {"eV": 0.39, "share_near_the_defect": 0.54}, "cell_moment_muB": 1.0}}, "over_the_lowest_form_eV": {"r²SCAN": 0.24}}, {"form": "D", "As": {"height_A": 0.02, "neighbours_A": {"Si": [2.34, 2.48, 2.48, 2.55]}, "next_atom_beyond_those_A": 2.85, "Voronoi_volume_A3": 19.9, "from_the_nearest_Si_site_A": 1.45, "moment_muB": 0.16}, "Si_atom_farthest_off_a_site": {"height_A": 0.08, "neighbours_A": {"Si": [2.32, 2.43, 2.51], "As": [2.48]}, "next_atom_beyond_those_A": 2.79, "Voronoi_volume_A3": 19.0, "from_the_nearest_Si_site_A": 1.47}, "As_to_that_A": 2.48, "host_atoms_well_off_their_sites": 1, "levels": {"r²SCAN": {"highest_filled": {"eV": 0.55, "share_near_the_defect": 0.58}, "lowest_empty": {"eV": 0.88, "share_near_the_defect": 0.48}, "cell_moment_muB": 1.0}}, "over_the_lowest_form_eV": {"r²SCAN": 1.18}}], "main_hops": [{"hop": 1, "between_forms": ["C", "A"], "atoms_that_move_A": [["As", 2.12]], "As_at_the_top": {"height_A": 0.8, "neighbours_A": {"Si": [2.42, 2.45, 2.68, 2.68, 2.81, 2.81, 2.92]}, "next_atom_beyond_those_A": 3.6, "Voronoi_volume_A3": 20.5, "moment_muB": 0.19}, "levels": {"r²SCAN": {"highest_filled": {"eV": 0.42, "share_near_the_defect": 0.5}, "lowest_empty": {"eV": 0.78, "share_near_the_defect": 0.46}, "cell_moment_muB": 1.0}, "HSE06": {"highest_filled": {"eV": 0.54, "share_near_the_defect": 0.52}, "lowest_empty": {"eV": 1.13, "share_near_the_defect": 0.47}, "cell_moment_muB": 1.0}}, "top_over_its_two_ends_eV": {"r²SCAN": [0.08, 0.32]}, "top_over_the_lowest_form_eV": {"r²SCAN": 0.32}}, {"hop": 2, "between_forms": ["A", "one that isn't listed"], "atoms_that_move_A": [["As", 3.65], ["Si", 1.91]], "As_at_the_top": {"height_A": 1.15, "neighbours_A": {"Si": [2.29, 2.3, 2.57, 2.61]}, "next_atom_beyond_those_A": 2.97, "Voronoi_volume_A3": 20.6, "moment_muB": 0.0}, "levels": {"r²SCAN": {"highest_filled": {"eV": 0.29, "share_near_the_defect": 0.58}, "lowest_empty": {"eV": 1.05, "share_near_the_defect": 0.11}}}, "top_over_the_lowest_form_eV": {"r²SCAN": 1.29}}, {"hop": 3, "between_forms": ["D", "one that isn't listed"], "atoms_that_move_A": [["As", 1.54], ["Si", 1.07], ["Si", 1.0]], "As_at_the_top": {"height_A": 0.5, "neighbours_A": {"Si": [2.29, 2.32, 2.48, 2.62, 2.82]}, "next_atom_beyond_those_A": 2.98, "Voronoi_volume_A3": 20.1, "moment_muB": 0.18}, "levels": {"r²SCAN": {"highest_filled": {"eV": 0.29, "share_near_the_defect": 0.64}, "lowest_empty": {"eV": 0.64, "share_near_the_defect": 0.61}, "cell_moment_muB": 1.0}}, "top_over_the_lowest_form_eV": {"r²SCAN": 1.36}}, {"hop": 4, "between_forms": ["one that isn't listed", "one that isn't listed"], "atoms_that_move_A": [["As", 1.73], ["Si", 1.48], ["Si", 1.11]], "As_at_the_top": {"height_A": 1.42, "neighbours_A": {"Si": [2.28, 2.28]}, "next_atom_beyond_those_A": 2.68, "Voronoi_volume_A3": 20.5, "moment_muB": 0.0}, "levels": {"r²SCAN": {"highest_filled": {"eV": 0.3, "share_near_the_defect": 0.68}, "lowest_empty": {"eV": 1.04, "share_near_the_defect": 0.12}}, "HSE06": {"highest_filled": {"eV": 0.12, "share_near_the_defect": 0.67}, "lowest_empty": {"eV": 0.96, "share_near_the_defect": 0.64}, "cell_moment_muB": 1.0}}, "top_over_the_lowest_form_eV": {"r²SCAN": 1.38}}, {"hop": 5, "between_forms": ["B", "D"], "atoms_that_move_A": [["Si", 1.77], ["As", 1.07]], "As_at_the_top": {"height_A": 0.3, "neighbours_A": {"Si": [2.3, 2.37, 2.39]}, "next_atom_beyond_those_A": 2.86, "Voronoi_volume_A3": 19.7, "moment_muB": 0.11}, "levels": {"r²SCAN": {"highest_filled": {"eV": 0.22, "share_near_the_defect": 0.63}, "lowest_empty": {"eV": 0.72, "share_near_the_defect": 0.59}, "cell_moment_muB": 1.0}, "HSE06": {"highest_filled": {"eV": 0.3, "share_near_the_defect": 0.65}, "lowest_empty": {"eV": 1.06, "share_near_the_defect": 0.6}, "cell_moment_muB": 1.0}}, "top_over_its_two_ends_eV": {"r²SCAN": [1.23, 0.23]}, "top_over_the_lowest_form_eV": {"r²SCAN": 1.4}}], "lowest_route_along_[1-10]": {"hops_in_a_repeat": 2, "repeat_A": {"[1-10]": 3.85, "[11-4]": 0.0}, "highest_hop": 1, "migration_barrier_eV": {"r²SCAN": 0.32, "HSE06": 0.36, "DD-PBE0": 0.26, "PBEsol": 0.09}}, "lowest_route_along_[11-4]": {"hops_in_a_repeat": 12, "repeat_A": {"[1-10]": 7.7, "[11-4]": 11.55}, "highest_hop": 5, "migration_barrier_eV": {"r²SCAN": 1.4, "HSE06": 1.42, "DD-PBE0": 1.3, "PBEsol": 1.17}}}], "result": {"in the perfect crystal": {"migration_barrier_eV": {"r²SCAN": 0.16, "HSE06": 0.18, "DD-PBE0": 0.21, "PBEsol": 0.24}}, "along [1-10]": {"migration_barrier_eV": {"r²SCAN": 0.32, "HSE06": 0.36, "DD-PBE0": 0.26, "PBEsol": 0.09}}, "along [11-4]": {"migration_barrier_eV": {"r²SCAN": 1.4, "HSE06": 1.42, "DD-PBE0": 1.3, "PBEsol": 1.17}}, "segregation_energy_eV_negative_if_bound": {"r²SCAN": -1.5, "HSE06": -1.5, "DD-PBE0": -1.37, "PBEsol": -1.23}, "easiest_top_over_the_lowest_state_in_the_perfect_crystal_eV": {"r²SCAN": -1.18, "HSE06": -1.14, "DD-PBE0": -1.11, "PBEsol": -1.14}, "easiest_direction_less_the_perfect_crystal_eV": {"r²SCAN": 0.16, "HSE06": 0.18, "DD-PBE0": 0.05, "PBEsol": -0.15}, "agreement": "The methods disagree on the sign. In PBEsol the migration barrier is lower along the boundary. In r²SCAN and HSE06 the migration barrier is higher along the boundary. In DD-PBE0 the difference is within 0.05 eV of zero. They span 0.33 eV, or 183% of the largest.", "with_the_segregation_energy_counted": {"about": "That difference plus the segregation energy is the change in the activation energy of the flux that this defect carries, while it's dilute and in equilibrium with the perfect crystal. A strongly bound one soon fills its sites, and then gains less. Another defect may carry more.", "easiest_direction_less_the_perfect_crystal_eV": {"r²SCAN": -1.34, "HSE06": -1.32, "DD-PBE0": -1.32, "PBEsol": -1.38}, "agreement": "The methods agree on the sign. In r²SCAN, HSE06, DD-PBE0 and PBEsol that flux has a lower activation energy along the boundary. They span 0.06 eV, or 4% of the largest."}, "log10_rates": {"about": "The common logarithm of (kT/h) exp(−E/kT), per second, with that migration barrier as E. The prefactor is assumed, and entropies and correlation are left out, so it may be off by a few powers of ten. It's for a defect that is already there.", "at_400_C": {"easiest direction": {"r²SCAN": 10.8, "HSE06": 10.5, "DD-PBE0": 11.2, "PBEsol": 12.5, "spread": 2.0}, "perfect crystal": {"r²SCAN": 11.9, "HSE06": 11.8, "DD-PBE0": 11.6, "PBEsol": 11.4, "spread": 0.5}}, "at_1000_C": {"easiest direction": {"r²SCAN": 12.2, "HSE06": 12.0, "DD-PBE0": 12.4, "PBEsol": 13.1, "spread": 1.1}, "perfect crystal": {"r²SCAN": 12.8, "HSE06": 12.7, "DD-PBE0": 12.6, "PBEsol": 12.5, "spread": 0.3}}}}, "structures": {"of": "As as an interstitial, or on a site beside an interstitial Si atom, at the boundary, relaxed in r²SCAN", "cell_A": [[11.549, 0.0, 0.0], [0.0, 11.549, 0.0], [0.0, 0.0, 31.0026]], "boundary_at_z_A": 15.5, "symbols": "Si Si Si Si Si Si Si Si Si Si Si Si Si Si Si Si Si Si Si Si Si Si Si Si Si Si Si Si Si Si Si Si Si Si Si Si Si Si Si Si Si Si Si Si Si Si Si Si Si Si Si Si Si Si Si Si Si Si Si Si Si Si Si Si Si Si Si Si Si Si Si Si Si Si Si Si Si Si Si Si Si Si Si Si Si Si Si Si Si Si Si Si Si Si Si Si Si Si Si Si Si Si Si Si Si Si Si Si Si Si Si Si Si Si Si Si Si Si Si Si Si Si Si Si Si Si Si Si Si Si Si Si Si Si Si Si Si Si Si Si Si Si Si Si Si Si Si Si Si Si Si Si Si Si Si Si Si Si Si Si Si Si Si Si Si Si Si Si Si Si Si Si Si Si Si Si Si Si Si Si Si Si Si Si Si Si Si Si Si Si Si Si Si Si Si Si Si Si Si Si Si Si Si Si As", "lowest_form_A": [[2.89, 6.93, 0.26], [0.96, 5.62, 0.68], [0.96, 10.05, 1.24], [2.89, 8.79, 1.65], [2.89, 3.01, 29.35], [0.96, 4.27, 29.76], [0.96, 11.39, 30.32], [2.89, 1.16, 30.74], [6.74, 6.93, 0.26], [4.81, 5.62, 0.68], [4.81, 10.05, 1.24], [6.74, 8.79, 1.65], [6.74, 3.01, 29.35], [4.81, 4.27, 29.76], [4.81, 11.39, 30.32], [6.74, 1.16, 30.74], [10.59, 6.93, 0.26], [8.66, 5.62, 0.68], [8.66, 10.05, 1.24], [10.59, 8.79, 1.65], [10.59, 3.01, 29.35], [8.66, 4.27, 29.76], [8.66, 11.39, 30.32], [10.59, 1.16, 30.74], [2.89, 1.52, 2.09], [0.96, 0.32, 2.7], [0.96, 4.82, 2.9], [2.89, 3.53, 3.32], [2.89, 8.01, 3.87], [0.96, 6.72, 4.3], [0.96, 11.19, 4.9], [2.89, 9.9, 5.25], [2.89, 2.86, 5.62], [0.96, 1.61, 6.17], [0.96, 6.05, 6.57], [2.89, 4.76, 7.01], [2.89, 9.23, 7.46], [0.96, 7.98, 7.93], [0.96, 0.95, 8.44], [2.89, 11.17, 8.76], [2.89, 4.11, 9.29], [0.96, 2.85, 9.83], [0.96, 7.33, 10.18], [2.89, 6.05, 10.6], [2.89, 10.45, 10.97], [0.96, 9.23, 11.56], [0.98, 2.17, 12.13], [2.89, 0.77, 12.32], [2.89, 5.39, 12.82], [0.96, 4.18, 13.43], [0.95, 8.5, 13.82], [2.89, 7.25, 14.25], [2.89, -0.11, 14.48], [0.93, 10.36, 15.21], [0.95, 4.63, 15.79], [2.89, 5.93, 16.19], [2.89, 1.74, 17.21], [0.88, 2.89, 17.34], [0.96, 10.03, 17.58], [2.89, 11.21, 18.21], [2.89, 6.74, 18.41], [0.96, 8.03, 18.84], [0.9, 3.61, 19.54], [2.89, 4.86, 19.86], [2.89, 0.36, 20.43], [0.96, 1.64, 20.84], [0.96, 8.69, 21.14], [2.89, 9.95, 21.72], [2.89, 5.51, 22.13], [0.96, 6.8, 22.55], [0.96, 2.27, 23.08], [2.89, 3.56, 23.46], [2.89, 10.59, 24.0], [0.96, 0.33, 24.43], [0.96, 7.44, 24.83], [2.89, 8.68, 25.38], [2.89, 4.18, 25.71], [0.96, 5.46, 26.09], [0.96, 0.98, 26.7], [2.89, 2.28, 27.11], [2.89, 9.32, 27.68], [0.96, 10.62, 28.1], [0.96, 6.11, 28.31], [2.89, 7.31, 28.91], [6.74, 1.52, 2.09], [4.81, 0.32, 2.7], [4.81, 4.82, 2.9], [6.74, 3.53, 3.32], [6.74, 8.03, 3.89], [4.82, 6.72, 4.3], [4.81, 11.19, 4.9], [6.74, 9.91, 5.3], [6.74, 2.86, 5.62], [4.82, 1.61, 6.17], [4.82, 6.05, 6.57], [6.74, 4.76, 7.01], [6.74, 9.27, 7.54], [4.81, 7.98, 7.93], [4.81, 0.95, 8.44], [6.74, 11.2, 8.9], [6.74, 4.1, 9.28], [4.81, 2.85, 9.83], [4.82, 7.33, 10.18], [6.74, 6.06, 10.57], [6.74, 10.55, 11.17], [4.82, 9.23, 11.56], [4.8, 2.17, 12.13], [6.73, 0.91, 12.58], [6.74, 5.4, 12.79], [4.82, 4.18, 13.43], [4.82, 8.5, 13.82], [6.75, 7.25, 14.23], [6.73, 0.18, 14.82], [4.84, 10.36, 15.21], [4.83, 4.63, 15.79], [6.75, 5.95, 16.19], [6.72, 1.53, 16.77], [4.9, 2.89, 17.34], [4.82, 10.03, 17.58], [6.74, 11.24, 18.21], [6.74, 6.75, 18.42], [4.81, 8.03, 18.84], [4.87, 3.61, 19.54], [6.78, 4.89, 19.89], [6.74, 0.36, 20.43], [4.82, 1.64, 20.84], [4.81, 8.69, 21.14], [6.74, 9.95, 21.71], [6.76, 5.52, 22.15], [4.82, 6.8, 22.55], [4.81, 2.27, 23.08], [6.74, 3.56, 23.46], [6.74, 10.59, 23.99], [4.81, 0.33, 24.43], [4.81, 7.44, 24.83], [6.73, 8.69, 25.39], [6.74, 4.18, 25.71], [4.81, 5.46, 26.09], [4.81, 0.98, 26.7], [6.74, 2.28, 27.11], [6.73, 9.33, 27.69], [4.81, 10.62, 28.1], [4.81, 6.11, 28.31], [6.74, 7.31, 28.91], [10.58, 1.52, 2.09], [8.66, 0.32, 2.7], [8.66, 4.82, 2.9], [10.58, 3.53, 3.32], [10.59, 8.03, 3.89], [8.66, 6.73, 4.3], [8.66, 11.19, 4.91], [10.59, 9.91, 5.3], [10.58, 2.86, 5.62], [8.66, 1.61, 6.18], [8.66, 6.06, 6.57], [10.58, 4.76, 7.01], [10.59, 9.27, 7.54], [8.66, 7.99, 7.94], [8.66, 0.95, 8.46], [10.59, 11.2, 8.9], [10.58, 4.1, 9.28], [8.66, 2.85, 9.85], [8.66, 7.35, 10.19], [10.58, 6.06, 10.57], [10.59, 10.55, 11.17], [8.66, 9.25, 11.59], [8.66, 2.2, 12.16], [10.59, 0.91, 12.58], [10.59, 5.4, 12.79], [8.66, 4.21, 13.41], [8.66, 8.54, 13.84], [10.58, 7.25, 14.23], [10.6, 0.18, 14.82], [8.66, 10.41, 15.24], [8.66, 4.62, 15.77], [10.58, 5.95, 16.19], [10.6, 1.52, 16.77], [8.66, 2.78, 17.18], [8.66, 10.04, 17.6], [10.59, 11.24, 18.21], [10.58, 6.75, 18.42], [8.66, 8.05, 18.85], [8.66, 3.54, 19.42], [10.54, 4.89, 19.89], [10.59, 0.36, 20.43], [8.66, 1.64, 20.82], [8.66, 8.7, 21.16], [10.59, 9.95, 21.71], [10.56, 5.52, 22.15], [8.66, 6.83, 22.59], [8.66, 2.27, 23.06], [10.58, 3.56, 23.46], [10.59, 10.59, 23.99], [8.66, 0.34, 24.42], [8.66, 7.45, 24.86], [10.59, 8.69, 25.39], [10.58, 4.18, 25.71], [8.66, 5.46, 26.1], [8.66, 0.98, 26.7], [10.59, 2.28, 27.11], [10.59, 9.33, 27.69], [8.66, 10.62, 28.1], [8.66, 6.11, 28.31], [10.59, 7.31, 28.91], [2.89, 2.14, 14.96]], "top_of_the_easiest_route_A": [[2.89, 6.93, 0.26], [0.96, 5.62, 0.68], [0.96, 10.05, 1.24], [2.89, 8.79, 1.65], [2.89, 3.01, 29.35], [0.96, 4.27, 29.76], [0.96, 11.39, 30.32], [2.89, 1.16, 30.74], [6.74, 6.93, 0.26], [4.81, 5.62, 0.68], [4.81, 10.05, 1.24], [6.74, 8.79, 1.65], [6.74, 3.01, 29.35], [4.81, 4.27, 29.76], [4.81, 11.39, 30.32], [6.74, 1.16, 30.74], [10.59, 6.93, 0.26], [8.66, 5.62, 0.68], [8.66, 10.05, 1.24], [10.59, 8.79, 1.65], [10.59, 3.01, 29.35], [8.66, 4.27, 29.76], [8.66, 11.39, 30.32], [10.59, 1.16, 30.74], [2.89, 1.53, 2.09], [0.96, 0.33, 2.69], [0.96, 4.84, 2.9], [2.89, 3.54, 3.33], [2.89, 8.04, 3.89], [0.96, 6.74, 4.31], [0.96, 11.21, 4.89], [2.89, 9.94, 5.3], [2.89, 2.89, 5.62], [0.96, 1.62, 6.16], [0.96, 6.09, 6.58], [2.89, 4.8, 7.01], [2.88, 9.3, 7.54], [0.96, 8.02, 7.94], [0.96, 0.96, 8.41], [2.88, 11.23, 8.9], [2.89, 4.15, 9.28], [0.96, 2.88, 9.75], [0.96, 7.4, 10.19], [2.9, 6.13, 10.55], [2.88, 10.59, 11.18], [0.96, 9.28, 11.61], [0.94, 2.25, 12.04], [2.88, 0.95, 12.6], [2.91, 5.5, 12.77], [0.94, 4.33, 13.17], [0.95, 8.54, 13.85], [2.89, 7.3, 14.26], [2.9, 0.09, 14.85], [0.95, 10.38, 15.26], [0.99, 4.67, 15.87], [2.92, 5.96, 16.2], [2.91, 1.47, 16.81], [0.95, 2.75, 17.26], [0.95, 10.0, 17.61], [2.88, 11.17, 18.24], [2.9, 6.72, 18.43], [0.96, 8.0, 18.85], [0.96, 3.51, 19.5], [2.9, 4.81, 19.84], [2.89, 0.32, 20.45], [0.97, 1.59, 20.86], [0.96, 8.65, 21.15], [2.89, 9.9, 21.72], [2.9, 5.46, 22.11], [0.96, 6.75, 22.54], [0.97, 2.23, 23.09], [2.89, 3.52, 23.46], [2.89, 10.56, 23.99], [0.96, 0.3, 24.44], [0.96, 7.4, 24.82], [2.89, 8.65, 25.38], [2.89, 4.16, 25.7], [0.96, 5.44, 26.09], [0.96, 0.96, 26.71], [2.89, 2.27, 27.11], [2.89, 9.31, 27.68], [0.96, 10.6, 28.1], [0.96, 6.1, 28.31], [2.89, 7.3, 28.91], [6.74, 1.53, 2.09], [4.81, 0.33, 2.7], [4.81, 4.84, 2.9], [6.74, 3.54, 3.33], [6.74, 8.05, 3.89], [4.81, 6.74, 4.3], [4.81, 11.22, 4.91], [6.74, 9.94, 5.3], [6.74, 2.89, 5.63], [4.81, 1.63, 6.19], [4.82, 6.09, 6.57], [6.73, 4.79, 7.02], [6.74, 9.32, 7.54], [4.82, 8.03, 7.93], [4.81, 0.99, 8.47], [6.73, 11.24, 8.91], [6.73, 4.15, 9.3], [4.81, 2.89, 9.86], [4.82, 7.4, 10.17], [6.74, 6.11, 10.58], [6.73, 10.59, 11.19], [4.81, 9.28, 11.6], [4.8, 2.24, 12.16], [6.72, 0.94, 12.6], [6.71, 5.44, 12.8], [4.78, 4.24, 13.41], [4.82, 8.53, 13.84], [6.74, 7.26, 14.26], [6.75, 0.16, 14.83], [4.85, 10.36, 15.26], [4.8, 4.6, 15.76], [6.72, 5.92, 16.19], [6.74, 1.49, 16.76], [4.82, 2.76, 17.18], [4.82, 10.0, 17.61], [6.74, 11.21, 18.21], [6.74, 6.7, 18.42], [4.83, 8.0, 18.86], [4.82, 3.5, 19.42], [6.74, 4.8, 19.83], [6.74, 0.32, 20.43], [4.82, 1.6, 20.82], [4.82, 8.66, 21.16], [6.74, 9.91, 21.71], [6.74, 5.46, 22.11], [4.82, 6.76, 22.55], [4.82, 2.24, 23.06], [6.74, 3.52, 23.46], [6.74, 10.56, 23.99], [4.81, 0.31, 24.42], [4.82, 7.4, 24.82], [6.74, 8.66, 25.38], [6.74, 4.16, 25.7], [4.81, 5.44, 26.09], [4.81, 0.96, 26.7], [6.74, 2.27, 27.11], [6.74, 9.32, 27.68], [4.81, 10.61, 28.1], [4.81, 6.1, 28.31], [6.74, 7.31, 28.91], [10.59, 1.54, 2.09], [8.66, 0.33, 2.7], [8.66, 4.84, 2.9], [10.58, 3.54, 3.33], [10.58, 8.04, 3.89], [8.66, 6.74, 4.3], [8.66, 11.22, 4.91], [10.58, 9.94, 5.3], [10.58, 2.89, 5.62], [8.66, 1.63, 6.19], [8.65, 6.09, 6.58], [10.58, 4.8, 7.01], [10.58, 9.31, 7.54], [8.65, 8.02, 7.94], [8.66, 0.98, 8.47], [10.58, 11.24, 8.91], [10.57, 4.15, 9.28], [8.65, 2.89, 9.86], [8.65, 7.4, 10.18], [10.58, 6.11, 10.56], [10.58, 10.59, 11.19], [8.66, 9.28, 11.61], [8.65, 2.23, 12.16], [10.59, 0.96, 12.59], [10.5, 5.47, 12.79], [8.62, 4.22, 13.41], [8.65, 8.55, 13.86], [10.57, 7.28, 14.26], [10.61, 0.19, 14.83], [8.68, 10.41, 15.24], [8.64, 4.59, 15.76], [10.55, 5.91, 16.18], [10.58, 1.5, 16.78], [8.66, 2.75, 17.18], [8.66, 10.01, 17.6], [10.58, 11.21, 18.23], [10.59, 6.7, 18.41], [8.66, 8.0, 18.84], [8.66, 3.5, 19.42], [10.58, 4.8, 19.84], [10.59, 0.32, 20.44], [8.66, 1.6, 20.82], [8.67, 8.65, 21.14], [10.59, 9.91, 21.71], [10.58, 5.46, 22.11], [8.66, 6.76, 22.54], [8.66, 2.24, 23.06], [10.59, 3.52, 23.46], [10.59, 10.56, 23.99], [8.66, 0.31, 24.43], [8.66, 7.41, 24.82], [10.59, 8.66, 25.38], [10.59, 4.16, 25.7], [8.66, 5.44, 26.09], [8.66, 0.96, 26.7], [10.59, 2.27, 27.11], [10.59, 9.31, 27.68], [8.66, 10.61, 28.1], [8.66, 6.1, 28.31], [10.59, 7.3, 28.91], [1.74, 2.64, 14.7]]}, "run_times": ["search for forms and paths on the learned potential PET-MAD (205 atoms): 8,162 s on 16 vCPUs (AMD EPYC 9755).", "r²SCAN relaxations of forms, paths and saddles in the DFT code, 11 runs (205 atoms): 20 to 243 s each on one H100.", "search for forms and paths on the learned potential PET-MAD, 16 runs (205 to 217 atoms): 2 to 12,451 s each on 8 vCPUs (AMD EPYC, AMD EPYC 9755, Intel Xeon).", "force constants on the learned potential PET-MAD, from which DFT's optimiser starts, 3 runs (205 atoms): 59 to 200 s each on 8 vCPUs (AMD EPYC 9755).", "r²SCAN single point, with a search for lower electronic states, in the DFT code, 10 runs (205 to 217 atoms): 24 to 39 s each on one H100.", "HSE06 stresses of the perfect crystal, for its lattice, in the DFT code (2 atoms): 7 s on 16 vCPUs (AMD EPYC).", "HSE06 single point, with a search for lower electronic states, in the DFT code, 6 runs (204 to 216 atoms): 25 to 46 s each on one H100.", "r²SCAN electronic permittivity of the perfect crystal (2 atoms): 3 s on 16 vCPUs (AMD EPYC).", "DD-PBE0 stresses of the perfect crystal, for its lattice, in the DFT code (2 atoms): 12 s on 16 vCPUs (AMD EPYC).", "DD-PBE0 single point, with a search for lower electronic states, in the DFT code, 6 runs (204 to 217 atoms): 26 to 43 s each on one H100.", "PBEsol stresses of the perfect crystal, for its lattice, in the DFT code (2 atoms): 3 s on 16 vCPUs (AMD EPYC).", "PBEsol single point, with a search for lower electronic states, in the DFT code, 8 runs (204 to 217 atoms): 182 to 1,036 s each on 8 vCPUs (AMD EPYC, AMD EPYC 9755).", "r²SCAN single point, with a search for lower electronic states, in the DFT code, 3 runs (204 to 217 atoms): 16 to 27 s each on one H200.", "r²SCAN band edges of the perfect crystal (2 atoms): 3 s on 16 vCPUs (AMD EPYC).", "HSE06 band edges of the perfect crystal (2 atoms): 5 s on 16 vCPUs (AMD EPYC).", "DD-PBE0 band edges of the perfect crystal (2 atoms): 5 s on 16 vCPUs (AMD EPYC).", "PBEsol band edges of the perfect crystal (2 atoms): 3 s on 16 vCPUs (AMD EPYC).", "r²SCAN relaxations of forms, paths and saddles in the DFT code, 14 runs (217 atoms): 93 to 1,602 s each on 16 vCPUs (AMD EPYC).", "HSE06 single point, with a search for lower electronic states, in the DFT code, 2 runs (217 atoms): 26 to 30 s each on one H200.", "DD-PBE0 single point, with a search for lower electronic states, in the DFT code, 2 runs (216 to 217 atoms): 28 to 32 s each on one H200.", "r²SCAN single point, with a search for lower electronic states, in the DFT code (216 atoms): 206 s on 16 vCPUs (AMD EPYC)."]}